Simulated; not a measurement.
{"formula": "K3MoF6", "space_group": "Fm-3m", "property": "effective masses", "method": {"name": "r²SCAN+U without spin–orbit coupling or phonons, as the bare bands' conductivity masses, averaged over each edge's carriers at 300 K", "program": "The DFT code and BoltzTraP2 26.3.1"}, "notes": ["The distance to the next band is the least at one k-point, among the states within 0.1 eV of the edge.", "A density-of-states mass is that of one band with both spins which would hold as many carriers.", "The moments are held in their order, which a real crystal may have lost at 300 K. Another order, even of nearly the same energy, can halve or double a heavy mass.", "These masses can depend strongly on the U, and with the same U two codes differed by a quarter in one of our tests. Real carriers in such a crystal may hop as small polarons, which are left out.", "The remaining notes are on the crystal's structure and ground state.", "A real form can lie above another if it is made at high pressure or temperature. DFT can also misrank two forms, as r²SCAN puts rutile above anatase, and hcp Co above bcc.", "The gap in r²SCAN+U may be too narrow, but a U on Mo or W can also open a gap in a crystal that is really a metal.", "r²SCAN+U can choose the wrong magnetic order, or give one to a crystal that really has none."], "caution": "Some of these results are doubtful; see the notes after them.", "values": {"electron_mass_mₑ": 0.58, "electron_density_of_states_mass_mₑ": 0.36, "effective_density_of_conduction_states_at_300_K_per_cm3": 5.5e+18, "conduction_bottom_at": "Γ", "distance_to_the_next_conduction_band_of_its_spin_eV": 1.84, "distance_to_the_conduction_bottom_of_the_other_spin_eV": 0.16, "hole_mass_mₑ": 20, "hole_density_of_states_mass_mₑ": 24, "effective_density_of_valence_states_at_300_K_per_cm3": 3e+21, "valence_top_at": "W", "distance_to_the_next_valence_band_of_its_spin_eV": 0.0, "distance_to_the_valence_top_of_the_other_spin_eV": "over 3"}, "structure": {"cell": {"a": 9.022}, "sites": [["K", "4a", 0, 0, 0], ["K", "8c", 0.25, 0.25, 0.25], ["Mo", "4b", 0.5, 0.5, 0.5], ["F", "24e", 0.2725, 0, 0]], "relaxed_in": "r²SCAN+U (U = 2.7 eV on Mo)", "starting_structure": "a calculated one from the Materials Project"}, "ground_state": {"method": "r²SCAN+U", "program": "dft", "energy_above_hull_meV_per_atom": 55, "magnetic_order": "ferromagnetic", "kind_of_order_is_decided_in_this_method": false}, "notes_on_the_results": {"notes": ["Holes, whose edge lies at W: 20.5 mₑ in all directions. Their density-of-states mass, that of one band with both spins which would hold as many carriers as all their valleys do, is 24.4 mₑ. At the edge's own wavevector, the next band of its spin lies 0.07 eV lower. Among the states within 0.1 eV of the edge, that vertical distance falls to zero. The other spin's edge lies about 3.35 eV lower.", "The remaining notes are on the crystal's structure and ground state.", "The crystal lies 55 meV per atom above another structure of this formula, one from our own calculations in space group P2_1/c.", "The magnetic order is undecided, since the lowest states are too close to rank with confidence.", "The gap depends on the order: in r²SCAN+U and on the same k-points, another state, with opposed spins and no net moment, has a gap that is 0.08 eV wider."], "on_the_method": {"known_error": "We have no test on magnets or on bands as narrow as its holes', whose masses depend strongly on the functional and the U, and whose real carriers often hop as small polarons."}}, "run_times": {"this_property": ["r²SCAN+U single point with band energies, 3 runs (10 atoms, 6×6×6 k-mesh, spin-polarised): from 13 s (bands at 31 k-points) to 19 s (bands at 20 k-points) on 4 vCPUs, summing to 50 s.", "r²SCAN+U single point with band energies, 3 runs (10 atoms, 6×6×6 k-mesh, spin-polarised): from 7 s (bands at 89 k-points) to 14 s (bands at 320 k-points) on 16 vCPUs (AMD EPYC), summing to 33 s.", "BoltzTraP2, band interpolation and Boltzmann transport (10 atoms, 5 bands, 100 irreducible k-points): 5 s on 4 vCPUs (AMD EPYC).", "Together these used 12 vCPU-minutes."]}}